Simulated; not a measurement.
{"formula": "LiSc2TaO6", "space_group": "R3", "property": "orbital make-up of the electronic states", "method": {"name": "r²SCAN, with Löwdin's projections of the states", "program": "our DFT code", "known_error": "In our tests on 61 crystals, our DFT code and VASP agreed within 0.05 eV on a centre and 1 point on a share nine times in ten, but another choice of orbitals often changes a share by 10 to 60% of itself, and typically moves a centre by 0.1 eV, or by 0.3 for an early metal's d and 0.7 for a metal's p."}, "notes": ["Our DFT code projects the states on free atoms' orbitals, made orthogonal by Löwdin's method, and our own script averages over energy, so counts and shares are approximate.", "A shell's centre is the mean energy of the middle 80% of its filled states, over all its element's atoms, and its marks are the means around their 10% and 90% points. Its count includes its share of the bonds, so a formally empty shell has one too.", "What a shell has below the lowest energy that is counted, as in the 2s bands of N, O and F, is left out, so its count can be short.", "Energies are from the valence-band top, and states are counted down to −12 eV. A shell may have gaps between its marks, so its centre is a mean and needn't be a level. Weight in a distant band can pull a mark far out, and the centre too.", "The shares of the highest filled and the lowest empty state are means over any states that are degenerate with them. Those within 0.3 eV can differ, since a flatter band nearby can outweigh that state.", "The rest of the states lies in shells that aren't named, such as most elements' outer s, or in no orbital, as between the atoms. Most metals' empty p shells aren't projected on, so their neighbours' counts and shares take in part of that weight.", "The d shell of Sc is wide enough to take in part of the neighbours' states, so its weight in the filled states can be too high.", "These states are calculated without spin–orbit coupling, which would split Ta 5d.", "The remaining notes are on the crystal's structure and ground state.", "In a wide-gap oxide of Ti, V, Nb, Ta, Mo or W, the gap in r²SCAN is typically 0 to 15% below the measured edge of absorption, by our tests."], "structure": {"cell": {"a": 5.278, "c": 14.335}, "sites": [["Li", "3a", 0, 0, 0], ["Sc", "3a", 0, 0, 0.2307], ["Sc", "3a", 0, 0, 0.7296], ["Ta", "3a", 0, 0, 0.5259], ["O", "9b", 0.0028, 0.3522, 0.7995], ["O", "9b", 0.0524, 0.6796, 0.2905]], "relaxed_in": "r²SCAN", "starting_structure": "a calculated one from the Alexandria database"}, "values": {"filled_shells": {"Sc 3d": {"electrons_per_atom": 1.2, "centre_eV": -2.28, "lower_mark_eV": -3.7, "upper_mark_eV": -0.6}, "Ta 5d": {"electrons_per_atom": 2.3, "centre_eV": -3.31, "lower_mark_eV": -3.9, "upper_mark_eV": -1.9}, "O 2p": {"electrons_per_atom": 5.0, "centre_eV": -1.75, "lower_mark_eV": -3.6, "upper_mark_eV": -0.2}}, "shares_within_0.3_eV_of_the_valence_band_top_percent": {"O 2p": 95, "Sc 3d": 3, "the rest": 2}, "shares_within_0.3_eV_of_the_conduction_band_bottom_percent": {"Sc 3d": 42, "Ta 5d": 40, "O 2p": 14, "the rest": 4}, "shares_of_the_highest_filled_state_percent": {"O 2p": 97, "Sc 3d": 1, "the rest": 2}, "shares_of_the_lowest_empty_state_percent": {"Sc 3d": 46, "Ta 5d": 36, "O 2p": 14, "the rest": 4}}, "ground_state": {"method": "r²SCAN", "program": "our DFT code", "energy_above_hull_meV_per_atom": 44, "magnetic_order": "none"}, "run_times": {"this_property": ["Our DFT code, r²SCAN single point with density of states (10 atoms, 6×6×6 k-mesh, 13×13×13 k-mesh for the density of states): 26 s on 16 vCPUs (Intel Xeon)."]}}